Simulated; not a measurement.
{"formula": "Th2Au", "space_group": "I4/mcm", "property": "electric field gradients and quadrupole couplings", "method": {"name": "r²SCAN", "program": "dft", "known_error": "These runs use's own PAW data, which differ from the ground state's."}, "notes": ["The gradients are for atoms at rest. Vzz is the tensor's principal value of largest size. A coupling is the size of eQVzz/h, for the isotope's tabulated quadrupole moment Q (Stone, IAEA, INDC(NDS)-0833, 2021).", "Spin–orbit coupling is left out, which can move the gradients at and beside Th and Au. In our tests it moved some heavy elements' by next to nothing, and Bi's in Bi₂Se₃ by over half.", "We haven't compared a gradient at Th with measurement, so the known error doesn't cover it."], "caution": "Some of these results are doubtful; see the notes after them.", "structure": {"cell": {"a": 7.461, "c": 6.03}, "sites": [["Th", "8h", 0.1573, 0.6573, 0], ["Au", "4a", 0, 0, 0.25]], "relaxed_in": "r²SCAN", "starting_structure": "a measured one from the Crystallography Open Database"}, "values": {"sites": {"Th": {"Vzz_1e21_V_per_m2": -38.6, "asymmetry": 0.46, "isotope": "229Th", "quadrupole_coupling_size_MHz": 2906, "highest_NQR_line_MHz": 839}, "Au": {"Vzz_1e21_V_per_m2": 6.17, "asymmetry": 0.0, "Vzz_axis": "along c (towards a neighbouring Au)", "isotope": "197Au", "quadrupole_coupling_size_MHz": 81.5, "highest_NQR_line_MHz": 40.8}}}, "ground_state": {"method": "r²SCAN", "program": "dft", "energy_above_hull_meV_per_atom": 0, "magnetic_order": "none"}, "notes_on_the_results": {"notes": ["At Au, a coarser mesh of k-points changes the gradient by 8%.", "By Löwdin's projections in the DFT code, Au's d orbitals hold 9.49 electrons, and dxy + dx²−y² − (dxz + dyz)/2 − dz² is −0.04, with z along the axis of Vzz. These counts move charge from anions to cations, so they compare only between sites with like neighbours, and to about 0.03 electron. A positive imbalance makes Vzz more positive, but uneven p orbitals, which aren't counted, often outweigh it.", "The gradient at Au is less sure than the known error says. Those of linear gold(I) were 11 to 38% too small, and those of square-planar gold(III) up to 1.9 mm/s off, most of all where the measured one is near zero.", "At Th, a coarser mesh of k-points may change the gradient by up to a quarter, or by 0.04 × 10²¹ V/m² where it is small."]}, "run_times": {"this_property": ["r²SCAN single point with electric field gradients (6 atoms, 14×14×14 k-mesh): 88 s on 4 vCPUs (Intel Xeon).", "r²SCAN single point with electric field gradients on a coarser k-mesh as a check (6 atoms, 11×11×11 k-mesh): 14 s on 4 vCPUs (AMD EPYC).", "r²SCAN single point (6 atoms, 8×8×8 k-mesh): 16 s on 4 vCPUs (AMD EPYC).", "Together these used 7.9 vCPU-minutes."]}}